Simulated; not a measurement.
{"formula": "Y2Ir3PtSi4", "space_group": "P-4m2", "property": "Bader charges", "method": {"name": "r²SCAN, with Bader's analysis of the density", "program": "our DFT code", "known_error": "In our tests on over 100 crystals, our DFT code's and VASP's mean charges of an element differed by 0.01 e in the median, and by about 0.3 e at most, in perchlorates, where our DFT code's match a calculation with all the electrons."}, "notes": ["Sites are numbered by element in the order of the structure's list, and are given only where an element's atoms differ by 0.05 e or more.", "A Bader charge is not an oxidation state: in a salt it's usually smaller, and in an alloy it also counts how the atoms share the space.", "Our own script averages the atoms' charges, and gives any maximum of the density on a bond between two like atoms of a non-metal or metalloid to those atoms.", "Electrons between the atoms, as in an electride, count as an atom's unless the density has a maximum there.", "The values leave out spin–orbit coupling."], "structure": {"cell": {"a": 4.085, "c": 9.991}, "sites": [["Y", "2g", 0, 0.5, 0.2582], ["Ir", "1a", 0, 0, 0], ["Ir", "2g", 0, 0.5, 0.6281], ["Pt", "1b", 0.5, 0.5, 0], ["Si", "1c", 0.5, 0.5, 0.5], ["Si", "1d", 0, 0, 0.5], ["Si", "2g", 0, 0.5, 0.8626]], "relaxed_in": "r²SCAN", "starting_structure": "a calculated one from the Alexandria database"}, "values": {"mean_charges_e": {"Y": 1.81, "Ir": -2.18, "Pt": -1.3, "Si": 1.05}, "charges_of_unlike_sites_e": {"Ir1": -1.34, "Ir2": -2.6, "Si1": 1.15, "Si2": 1.13, "Si3": 0.97}, "mean_basin_volumes_Å3": {"Y": 14.3, "Ir": 24.4, "Pt": 21.5, "Si": 10.8}}, "ground_state": {"method": "r²SCAN", "program": "our DFT code", "energy_above_hull_meV_per_atom": 51, "magnetic_order": "none"}, "run_times": {"this_property": ["Our DFT code, r²SCAN single point with Bader charges (10 atoms, 576 k-points): 56 s on 4 vCPUs (AMD EPYC)."]}}